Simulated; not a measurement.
{"formula": "SrSeS2", "space_group": "C2/c", "property": "band gap", "method": {"name": "HSE06, without phonons or spin–orbit coupling, but for the values that name the coupling", "program": "dft", "known_error": "In our tests on 150 semiconductors to which it gave 1 to 4 eV, HSE06 missed the measured gap by 0.3 eV on average, and was up to about 1 eV too narrow in ionic ones."}, "notes": ["Coordinates of k are in the reciprocal axes of the conventional cell."], "caution": "The crystal's structure or ground state is in some doubt; see the notes after the results.", "structure": {"cell": {"a": 8.299, "b": 7.421, "c": 8.26, "beta": 120.19}, "sites": [["Sr", "4e", 0, 0.1182, 0.25], ["Se", "4e", 0, 0.6009, 0.25], ["S", "8f", 0.1445, 0.2078, 0.6567]], "relaxed_in": "r²SCAN+rVV10", "starting_structure": "a calculated one from the Alexandria database"}, "values": {"band_gap_eV": 1.65, "gap_type": "indirect, but nearly direct", "valence_top_at": "zone-boundary point k = (0.5, 0.5, 0)", "conduction_bottom_at": "zone-boundary point k = (0, 1, 0)", "least_direct_gap_eV": 1.67, "least_direct_gap_at": "zone-boundary point k = (0, 1, 0)", "band_gap_with_spin_orbit_eV": 1.65}, "ground_state": {"method": "r²SCAN+rVV10", "program": "dft", "energy_above_hull_meV_per_atom": 99, "band_gap_eV": 0.93, "magnetic_order": "none"}, "notes_on_the_results": {"notes": ["Spin–orbit coupling doesn't change the gap in r²SCAN on this structure, and so is taken not to change HSE06's.", "The remaining notes are on the crystal's structure and ground state.", "Started from a learned potential's guess instead, DFT relaxes the crystal into another form, with space group C2/c and 27.64 Å³ per atom, which is 21 meV per atom lower, and which the energy above the hull doesn't count."]}, "run_times": {"this_property": ["HSE06 single point with band energies (8 atoms, 64 k-points, bands at 2 k-points): 13 s on 16 vCPUs (AMD EPYC).", "r²SCAN single point, 2 runs (8 atoms): 7 s (45 k-points) and 14 s (175 k-points) on 4 vCPUs (AMD EPYC).", "r²SCAN single point with band energies, 2 runs (8 atoms, 45 k-points): 6 s (bands at 12 k-points) and 13 s (bands at 80 k-points) on 4 vCPUs (AMD EPYC).", "r²SCAN+SOC single point with band energies (8 atoms, 45 k-points, with a search for the band edges over many further k-points): 12 s on 16 vCPUs (AMD EPYC).", "Together these used 9.3 vCPU-minutes.", "Of these, the runs added for a study of the band edges with spin–orbit coupling (methods run: r²SCAN, r²SCAN+SOC) used 5.9 vCPU-minutes.", "A calculation may also rest on runs that weren't added for it."]}}